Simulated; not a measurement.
{"material": "amorphous Si₃N₄", "defect": "interstitial Zn", "method": "These results are calculated by density functional theory, in the hybrid HSE06 unless a key names another functional. The film is modelled by 6 periodic cells, with no surface, which were chosen from 32 for a low energy, a wide gap and few dangling bonds. First learned NEP potentials quenched them from the melt at about 20 K/ps and a chosen density, with springs against gas molecules, and the learned PET-MAD-S 1.6 annealed those. r²SCAN then aged each by keeping whichever of over 100 local disturbances lowered it, and r²SCAN+rVV10 relaxed it to zero stress. Plain r²SCAN then relaxed its atoms once more. Each site is a random hollow of a cell. The film only relaxes about the defect, and isn't melted or annealed with it, so an impurity that was there during growth may be bonded otherwise. The search can move the defect by a bond or more, and to another place at each charge. Our plane-wave PAW DFT code relaxed each charge at fixed volume and spin, first in r²SCAN (500 eV) from distorted starts and from the neighbouring charges' structures, and then in HSE06 (450 eV) from the best of those, at Γ. Spin–orbit coupling and zero-point motion are left out. Charged cells have Kumagai and Oba's correction, and vertical levels that of Gake et al., both in our own code, with the film's dielectric constants from perturbation theory in r²SCAN, at Γ in one to three of its cells.", "known_error": "In our tests, mostly on vacancies, H and main-group guests in oxides and nitrides, a site's thermodynamic level in HSE06 moved by 0.05 eV in VASP at the same structures (root mean square), by 0.2 in a cell four times as large, and by 0.2 with 60% more starts, which moved a mean of six sites by 0.1. Most hardly moved, and a few by 1 eV or more. Those starts moved HSE06's vertical levels by 0.4 eV, and formation energies in both HSE06 and r²SCAN by 0.2, apart from two sites in Si₃N₄. Where we compared them, HSE06's gaps of such cells lay from about 1.5 eV under measured ones (SiO₂ and AlN) to about 1 over (Nb₂O₅), so whether a level near an edge is in a real film's gap isn't settled.", "check_against_measurements": "We found no measured level of an identified defect in an amorphous nitride. In HSE06, eleven vertical levels in amorphous oxides were 0.9 eV from measured absorption, photoemission and detrapping energies (root mean square), which misses our bar of 0.6, though an absorption also has the attraction that these leave out. The error in a change was 1.2 eV, against 2.1 for predicting none. HSE06's thermodynamic levels in two silicate glasses failed against redox potentials in melts: under 80% of pairs were in order, and changes were worse than predicting none. A melt compensates each charge and these cells don't, and the errors follow the defect's charge, by about 1 eV for each unit.", "definitions": "A level is the Fermi level at which two relaxed charges are equal in energy, whatever barrier lies between them. A vertical level keeps the atoms of its first charge, and has no attraction between electron and hole. Each method's edges are its own highest filled and lowest empty levels of the same cell with nothing added. They can be tail states, and they and the film's own traps can lie on the miscoordinated atoms that a fast quench leaves. U is the level at which a charge gains an electron less that at which it loses one. It is given only at sites where every carrier is on or beside the defect, and the spin on the Zn changes in both steps with no bond between anions made or broken, so its mean needn't be the difference of the mean levels. A carrier counts as spread if under about half of it lies in a sphere of 15 atoms' volume. So small a cell can't hold a shallow, hydrogen-like state. A state with no unpaired electron is spin-restricted. Each method has its own state of each charge, which is the lowest that it found, except that one with a spread carrier has to be 0.7 eV lower to count, and one with a carrier trapped elsewhere 0.5 eV. Charges that weren't tried can be lower, as the film itself can trap further carriers. A bond is any contact within 0.45 Å of the covalent radii's sum that no third atom bridges at over 80°. Formation energies have the Fermi level at the method's own valence edge, and exchange atoms with hcp Zn. They leave out what the glass itself gained, where undoing the defect shows a gain. If the Zn held all the change, its formal valence would be the charge. An atom's spin or share is that in its Voronoi cell.", "charges_tried": ["+2", "+1", "0"], "site": "4 of 6", "place_angstrom": [3.45, 4.72, 1.0], "the_host_cells_atoms_by_number_of_bonds_in_r2scan": {"N": {"2": 3, "3": 56, "4": 5}, "Si": {"4": 46, "5": 2}}, "structure_before_relaxing_made_from_the_r2scan_host": {"lattice_angstrom": [[10.895, -0.11, -0.23], [-0.111, 10.593, 0.037], [-0.231, 0.037, 10.568]], "positions_angstrom": {"N1": [8.18, 4.23, 0.93], "N2": [6.52, 0.1, 9.46], "N3": [7.82, 9.2, 4.79], "N4": [3.16, 2.53, 0.58], "N5": [0.16, 4.86, 8.09], "N6": [5.73, 0.32, 6.84], "N7": [5.23, 3.56, 2.25], "N8": [5.9, 0.13, 4.06], "N9": [1.57, 10.33, 7.78], "N10": [7.11, 6.58, 0.59], "N11": [5.29, 4.15, 7.15], "N12": [2.09, 9.65, 10.44], "N13": [7.27, 9.54, 2.02], "N14": [4.32, 7.58, 6.56], "N15": [3.23, 3.65, 5.17], "N16": [2.48, 4.24, 2.72], "N17": [7.47, 2.34, 8.16], "N18": [1.25, 0.19, 2.22], "N19": [9.86, 2.35, 6.88], "N20": [9.54, 6.27, 9.98], "N21": [8.59, 1.46, 0.4], "N22": [4.88, 6.47, 9.06], "N23": [1.02, 7.09, 6.51], "N24": [9.58, 3.28, 4.01], "N25": [4.81, 5.26, 4.49], "N26": [6.9, 1.74, 2.34], "N27": [1.92, 1.7, 6.45], "N28": [6.91, 8.38, 7.76], "N29": [8.71, 10.39, 7.96], "N30": [4.51, 9.2, 8.72], "N31": [4.66, 8.19, 0.63], "N32": [4.71, 6.1, 1.79], "N33": [8.92, 7.16, 2.11], "N34": [7.29, 5.13, 8.63], "N35": [2.18, 9.92, 4.8], "N36": [9.76, 3.53, 9.56], "N37": [10.87, 2.75, 1.55], "N38": [7.17, 5.26, 3.31], "N39": [8.37, 8.78, 10.25], "N40": [5.85, 2.62, 10.38], "N41": [7.79, 4.11, 5.99], "N42": [1.22, 1.8, 4.05], "N43": [1.27, 2.48, 8.97], "N44": [5.33, 8.03, 3.6], "N45": [9.33, 7.93, 6.5], "N46": [3.6, 4.05, 9.38], "N47": [-0.28, 8.82, 8.97], "N48": [2.66, 8.55, 2.48], "N49": [1.31, 4.8, 0.21], "N50": [10.42, 10.21, 5.78], "N51": [2.99, 6.85, 4.39], "N52": [9.47, 0.51, 3.03], "N53": [5.72, 2.46, 4.88], "N54": [2.82, 5.52, 7.28], "N55": [0.02, 5.5, 2.73], "N56": [2.38, 7.81, 8.79], "N57": [3.78, 1.49, 3.0], "N58": [8.13, 1.24, 5.53], "N59": [3.88, 1.31, 8.79], "N60": [9.49, 5.95, 4.81], "N61": [0.95, 4.51, 5.32], "N62": [0.29, 7.95, 4.06], "N63": [0.25, 8.2, 1.18], "N64": [6.75, 6.78, 5.57], "Si65": [7.53, 9.54, 8.91], "Si66": [2.08, 3.61, 10.06], "Si67": [6.29, 0.96, 5.51], "Si68": [5.5, 5.11, 2.94], "Si69": [5.27, 7.87, 7.98], "Si70": [10.62, 7.15, 2.35], "Si71": [8.03, 5.71, 1.96], "Si72": [4.94, 7.01, 5.02], "Si73": [5.34, 6.65, 0.23], "Si74": [1.35, 0.1, 6.06], "Si75": [7.65, 8.09, 6.18], "Si76": [7.79, 5.53, 4.99], "Si77": [4.2, 5.05, 8.19], "Si78": [5.13, 0.16, 8.33], "Si79": [10.46, 7.28, 5.35], "Si80": [6.63, 3.06, 1.33], "Si81": [-0.21, 3.17, 8.38], "Si82": [4.85, 3.74, 5.55], "Si83": [8.1, 0.59, 1.91], "Si84": [1.75, 2.88, 5.28], "Si85": [2.38, 0.58, 3.5], "Si86": [2.02, 8.28, 4.08], "Si87": [7.11, 1.65, 9.69], "Si88": [3.44, 8.7, 9.91], "Si89": [10.62, 5.05, 9.49], "Si90": [6.99, 3.97, 7.55], "Si91": [8.9, 2.9, 5.45], "Si92": [9.89, 9.35, 7.28], "Si93": [9.53, 2.9, 0.5], "Si94": [7.93, 5.56, 10.0], "Si95": [7.91, 8.21, 1.15], "Si96": [9.12, -0.08, 4.68], "Si97": [0.98, 4.37, 1.87], "Si98": [1.35, 9.15, 8.96], "Si99": [4.19, 7.75, 2.26], "Si100": [2.68, 7.22, 7.19], "Si101": [3.54, 2.98, 2.14], "Si102": [11.0, 1.32, 2.58], "Si103": [2.93, 5.1, 4.26], "Si104": [5.48, 1.63, 3.37], "Si105": [6.51, 9.3, 3.63], "Si106": [1.56, 9.36, 1.39], "Si107": [1.18, 5.39, 6.84], "Si108": [2.27, 1.35, 8.1], "Si109": [10.42, 4.69, 4.07], "Si110": [8.53, 1.32, 7.27], "Si111": [9.9, 7.98, 10.1], "Si112": [4.21, 2.55, 9.93], "Zn113": [3.45, 4.72, 1.0]}}, "gap_in_hse06_ev": 4.14, "gap_in_r2scan_ev": 3.26, "levels": [{"charges": "+2/+1", "above_valence_edge_in_hse06_ev": 2.01, "below_conduction_edge_in_hse06_ev": 2.13, "above_valence_edge_in_r2scan_ev": 1.37}, {"charges": "+1/0", "above_valence_edge_in_hse06_ev": 2.05, "below_conduction_edge_in_hse06_ev": 2.09, "above_valence_edge_in_r2scan_ev": 1.45}], "vertical_levels": [{"from_charge": "+1", "to_charge": "+2", "above_valence_edge_in_hse06_ev": 0.79, "below_conduction_edge_in_hse06_ev": 3.35}, {"from_charge": "+1", "to_charge": "0", "above_valence_edge_in_hse06_ev": 3.02, "below_conduction_edge_in_hse06_ev": 1.12}, {"from_charge": "0", "to_charge": "+1", "above_valence_edge_in_hse06_ev": 0.16, "below_conduction_edge_in_hse06_ev": 3.98}], "u_by_charge_in_hse06_ev": {"+1": 0.05}, "states_in_hse06": [{"charge": "+2", "unpaired_electrons": 0, "lowest_of_the_charges_tried_at_fermi_levels": "below 2.01 eV", "formation_energy_in_r2scan_ev": -0.27, "correction_included_in_hse06_ev": 1.13, "bonds_of_the_added_Zn": "N at 1.81, N at 1.91 Å", "unpaired_electrons_tried_in_either_method": [0], "starts": {"HSE06": 1, "r²SCAN": 9}, "largest_force_ev_per_angstrom": 0.037, "relaxed_positions_of_atoms_that_moved_over_0.15_angstrom": {"N12": [2.13, 9.86, 10.47], "N14": [4.43, 7.58, 6.42], "N31": [4.8, 8.32, 0.65], "N51": [2.77, 6.85, 4.54], "N56": [2.38, 7.71, 9.23], "Si72": [5.26, 6.99, 5.01], "Si88": [3.49, 8.85, 10.01], "Si100": [2.8, 7.03, 6.3], "Zn113": [2.25, 6.37, -0.13]}}, {"charge": "+1", "unpaired_electrons": 1, "carriers": "on or beside the defect", "lowest_of_the_charges_tried_at_fermi_levels": "above 2.01 eV and below 2.05 eV", "formation_energy_in_r2scan_ev": 1.09, "correction_included_in_hse06_ev": 0.4, "bonds_of_the_added_Zn": "N at 2.03, N at 2.17 Å", "atoms_with_most_spin": [{"atom": "Zn113", "spin": 0.46}], "unpaired_electrons_tried_in_either_method": [1], "starts": {"HSE06": 2, "r²SCAN": 17}, "largest_force_ev_per_angstrom": 0.031, "relaxed_positions_of_atoms_that_moved_over_0.15_angstrom": {"N31": [4.79, 8.3, 0.66], "Zn113": [2.42, 6.45, -0.02]}}, {"charge": "0", "unpaired_electrons": 0, "carriers": "on or beside the defect", "lowest_of_the_charges_tried_at_fermi_levels": "above 2.05 eV", "formation_energy_in_r2scan_ev": 2.54, "bonds_of_the_added_Zn": "N at 2.00, N at 2.23, Si at 2.33 Å", "other_minima": [{"uncorrected_energy_over_this_in_hse06_ev": 0.38, "unpaired_electrons": 2, "carriers": "some trapped elsewhere in the film"}], "unpaired_electrons_tried_in_either_method": [0, 2], "starts": {"HSE06": 3, "r²SCAN": 31}, "largest_force_ev_per_angstrom": 0.024, "relaxed_positions_of_atoms_that_moved_over_0.15_angstrom": {"N12": [2.15, 9.44, 10.42], "N14": [4.46, 7.68, 6.48], "N15": [3.23, 3.76, 4.98], "N22": [4.95, 6.43, 8.84], "N25": [4.96, 5.31, 4.71], "N30": [4.63, 9.12, 8.84], "N31": [4.57, 7.77, 0.64], "N32": [4.05, 6.02, 2.58], "N43": [1.18, 2.33, 8.99], "N46": [3.46, 3.98, 9.23], "N51": [2.84, 6.94, 4.75], "N54": [2.85, 5.5, 7.13], "N56": [2.47, 7.78, 8.54], "N61": [0.8, 4.37, 5.46], "N64": [6.9, 6.82, 5.59], "Si66": [2.0, 3.47, 9.99], "Si68": [5.46, 5.12, 3.08], "Si72": [5.23, 7.05, 5.09], "Si73": [5.4, 6.32, -0.02], "Si88": [3.48, 8.46, 9.85], "Si100": [2.76, 7.19, 6.8], "Si103": [3.16, 5.32, 4.08], "Zn113": [3.47, 5.3, 0.8]}}]}